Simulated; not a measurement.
{"series": "Cl atoms in place of O in amorphous In–Zn oxide (In:Zn = 1:3)", "what_changes": "the site, named by the metals about the O that was taken out", "about": "These values are gathered from the members' own records, and the series may have further members that aren't given here. A pair of members is compared in the methods that have both. The methods disagree on it if two put it in opposite orders, each by more than any stated margin, and it's otherwise too close to tell if one is within that margin. Signs are counted likewise. A percentage is null where the mean size is within the margin. Agreement between methods doesn't show that they're right.", "quantities": [{"quantity": "the formation energy at charge +1, in eV", "methods_and_checks": ["Plane-wave PAW DFT in our DFT code, in periodic amorphous cells of about 72 metal atoms that a learned potential quenched and r²SCAN relaxed. r²SCAN found the structures, and the hybrids are single points there. DD-PBE0 has 1/ε∞ of exact exchange, and HISS is a double range-separated hybrid. Each site is an O that was chosen at random, apart from its cell's others. \"HSE06, relaxed\" is no single point, but has each structure converged again in HSE06. At each charge DFT relaxed starting structures about the site. Where a first round of those gave a form of the wanted sort, with an even number of electrons, a learned potential proposed more. The lowest form of that sort was taken, which needn't be the lowest in the cell. Where hops were searched, it then settled, step by step, into any lower minimum that it reaches with its charge kept, either over less than 0.2 eV or, if that minimum is no hop away, by a way no higher than its lowest hop. The film wasn't annealed about it. At +1 it's the ion Cl⁻ at the chosen O's site, or within 2.5 Å of it. At −1, r²SCAN searched for a form that traps two further electrons on metals, of which one lies within 4.2 Å of that site or of the ion. Where there is none, or the level (+1/−1) lies over the conduction edge, it's a shallow donor as far as this search shows, and any such trap is at most metastable. Its starts had the ion at or beside its site, so that form and level are for an ion that has had no time to diffuse away. Parting into a neutral vacancy and a distant ion is often lower, and is estimated apart, where both were calculated. That adds the vacancy's formation energy to that of the added ion that is its cell's lowest in r²SCAN, with no interaction or barrier. Charge 0 wasn't searched, since all three traps of one electron that we tested gave it to the band in a larger cell. A formation energy has the Fermi level at the same method's conduction edge, counts Cl from ½Cl₂ and O from ½O₂ at rest, and has Kumagai and Oba's correction for a charge's images. A level (q/q′) is the Fermi level at which those charges' lowest forms tie. Unless they say otherwise, levels are counted from the same method's conduction edge in the perfect cell, with its atoms at rest, so a positive one is in the band. The valence edge is that cell's highest filled level, and a level under it means that the holes would rather be in the band. Two charges' forms may lie at different places, and what is calculated from both then includes the energy of that move. A site that has no such form, as one that traps nothing, has no value. At 30 sites of ten such defects in three compositions, r²SCAN's search was repeated with up to twice the starts and other random shakes. Of their 55 forms, 51 kept their energy within 0.05 eV. The other four differed by 0.3 to 0.5 eV (20 to 35% of r²SCAN's mean gap), two each way, so a search can miss a lower form. The two that fell were among the five traps beside F or Cl, so the level (+1/−1) may well be too high, there by 0.15 eV. In cells four times as large, relaxed again in r²SCAN at the lower cutoff and with no new search, 55 formation energies moved by 0.13 eV, and 39 levels by 0.12 (root mean squares; both about 9% of that gap). Those of charged added O, of two holes and of two trapped electrons moved by up to 0.5. At the same structures, 16 r²SCAN levels differed in VASP by 0.04 eV, and 47 formation energies by 0.08 (root mean squares; 3 and 6% of that gap). At 15 sites this defect's formation energy at +1 was higher there, by 0.13 eV (9%) on average, for a reason that we haven't traced. From each method's conduction edge, 27 two-electron levels of added O, and of N, F or Cl in an O's place, lay on average 0.60 eV higher in r²SCAN than in the RPA with G₀W₀'s edge, and 0.42 higher in HSE06 (20 and 14% of G₀W₀'s gap). DD-PBE0's and HISS's differed from the RPA's by 2 and 4% of it (root mean squares). No energy or level of this defect in an amorphous film was compared with a measurement, so those and their trends with composition are unchecked. In crystals, the enthalpies of making ZnCl₂, GaCl₃ and InCl₃ from their metals' oxides and Cl₂, with O₂ given off, were compared with measured ones, at 298 K and with r²SCAN's harmonic modes. HSE06's were 0.06 eV off for each Cl (a root mean square; 25% of these small enthalpies), within our bar of 0.2 eV, r²SCAN's 28%, DD-PBE0's 24% and HISS's 9%. HSE06's changes between metals were off by 12% of the measured changes, within our bar of 50%. None has dispersion, which would lower these open crystals, so errors may cancel there. HSE06's gap of amorphous InGaZnO₄ is 21% under measured ones, and DD-PBE0's and HISS's are 8 to 9% over."], "members": [{"member": "cell 1, site 129 (In3Zn)", "note": "Its own metals are In2Zn2. r²SCAN found no trap for further electrons at it. A form of it settled lower while its hops were searched.", "r²SCAN": 1.39, "HSE06": 1.68, "DD-PBE0": 1.99, "HISS": 2.13}, {"member": "cell 2, site 141 (InZn3)", "r²SCAN": 1.62, "HSE06": 1.91, "DD-PBE0": 2.21, "HISS": 2.25, "HSE06, relaxed": 1.93}, {"member": "cell 3, site 77 (In2Zn2)", "note": "r²SCAN found no trap for further electrons at it. A form of it settled lower while its hops were searched.", "r²SCAN": 0.98, "HSE06": 1.32, "DD-PBE0": 1.63, "HISS": 1.81, "HSE06, relaxed": 1.36}, {"member": "cell 4, site 100 (InZn3)", "note": "A form of it settled lower while its hops were searched.", "r²SCAN": 0.85, "HSE06": 1.11, "DD-PBE0": 1.4, "HISS": 1.36, "HSE06, relaxed": 1.13}, {"member": "cell 5, site 138 (In3Zn)", "note": "Its own metals are InZn. A form of it settled lower while its hops were searched.", "r²SCAN": 0.87, "HSE06": 1.33, "DD-PBE0": 1.63, "HISS": 1.79, "HSE06, relaxed": 1.34}, {"member": "cell 6, site 104 (Zn4)", "note": "Its own metals are Zn3. r²SCAN found no trap for further electrons at it. A form of it settled lower while its hops were searched.", "r²SCAN": 0.18, "HSE06": 0.47, "DD-PBE0": 0.77, "HISS": 0.85, "HSE06, relaxed": 0.49}, {"member": "cell 7, site 131 (InZn3)", "r²SCAN": 1.37, "HSE06": 1.64, "DD-PBE0": 1.94, "HISS": 1.98, "HSE06, relaxed": 1.68}]}, {"quantity": "the Fermi level at which the ion at charge +1 would take two electrons and part into a neutral vacancy and a distant ion, from the conduction edge, in eV", "methods_and_checks": ["Plane-wave PAW DFT in our DFT code, in periodic amorphous cells of about 72 metal atoms that a learned potential quenched and r²SCAN relaxed. r²SCAN found the structures, and the hybrids are single points there. DD-PBE0 has 1/ε∞ of exact exchange, and HISS is a double range-separated hybrid. Each site is an O that was chosen at random, apart from its cell's others. \"HSE06, relaxed\" is no single point, but has each structure converged again in HSE06. At each charge DFT relaxed starting structures about the site. Where a first round of those gave a form of the wanted sort, with an even number of electrons, a learned potential proposed more. The lowest form of that sort was taken, which needn't be the lowest in the cell. Where hops were searched, it then settled, step by step, into any lower minimum that it reaches with its charge kept, either over less than 0.2 eV or, if that minimum is no hop away, by a way no higher than its lowest hop. The film wasn't annealed about it. At +1 it's the ion Cl⁻ at the chosen O's site, or within 2.5 Å of it. At −1, r²SCAN searched for a form that traps two further electrons on metals, of which one lies within 4.2 Å of that site or of the ion. Where there is none, or the level (+1/−1) lies over the conduction edge, it's a shallow donor as far as this search shows, and any such trap is at most metastable. Its starts had the ion at or beside its site, so that form and level are for an ion that has had no time to diffuse away. Parting into a neutral vacancy and a distant ion is often lower, and is estimated apart, where both were calculated. That adds the vacancy's formation energy to that of the added ion that is its cell's lowest in r²SCAN, with no interaction or barrier. Charge 0 wasn't searched, since all three traps of one electron that we tested gave it to the band in a larger cell. A formation energy has the Fermi level at the same method's conduction edge, counts Cl from ½Cl₂ and O from ½O₂ at rest, and has Kumagai and Oba's correction for a charge's images. A level (q/q′) is the Fermi level at which those charges' lowest forms tie. Unless they say otherwise, levels are counted from the same method's conduction edge in the perfect cell, with its atoms at rest, so a positive one is in the band. The valence edge is that cell's highest filled level, and a level under it means that the holes would rather be in the band. Two charges' forms may lie at different places, and what is calculated from both then includes the energy of that move. A site that has no such form, as one that traps nothing, has no value. At 30 sites of ten such defects in three compositions, r²SCAN's search was repeated with up to twice the starts and other random shakes. Of their 55 forms, 51 kept their energy within 0.05 eV. The other four differed by 0.3 to 0.5 eV (20 to 35% of r²SCAN's mean gap), two each way, so a search can miss a lower form. The two that fell were among the five traps beside F or Cl, so the level (+1/−1) may well be too high, there by 0.15 eV. In cells four times as large, relaxed again in r²SCAN at the lower cutoff and with no new search, 55 formation energies moved by 0.13 eV, and 39 levels by 0.12 (root mean squares; both about 9% of that gap). Those of charged added O, of two holes and of two trapped electrons moved by up to 0.5. At the same structures, 16 r²SCAN levels differed in VASP by 0.04 eV, and 47 formation energies by 0.08 (root mean squares; 3 and 6% of that gap). At 15 sites this defect's formation energy at +1 was higher there, by 0.13 eV (9%) on average, for a reason that we haven't traced. From each method's conduction edge, 27 two-electron levels of added O, and of N, F or Cl in an O's place, lay on average 0.60 eV higher in r²SCAN than in the RPA with G₀W₀'s edge, and 0.42 higher in HSE06 (20 and 14% of G₀W₀'s gap). DD-PBE0's and HISS's differed from the RPA's by 2 and 4% of it (root mean squares). No energy or level of this defect in an amorphous film was compared with a measurement, so those and their trends with composition are unchecked. In crystals, the enthalpies of making ZnCl₂, GaCl₃ and InCl₃ from their metals' oxides and Cl₂, with O₂ given off, were compared with measured ones, at 298 K and with r²SCAN's harmonic modes. HSE06's were 0.06 eV off for each Cl (a root mean square; 25% of these small enthalpies), within our bar of 0.2 eV, r²SCAN's 28%, DD-PBE0's 24% and HISS's 9%. HSE06's changes between metals were off by 12% of the measured changes, within our bar of 50%. None has dispersion, which would lower these open crystals, so errors may cancel there. HSE06's gap of amorphous InGaZnO₄ is 21% under measured ones, and DD-PBE0's and HISS's are 8 to 9% over."], "members": [{"member": "cell 1, site 129 (In3Zn)", "note": "A form of it settled lower while its hops were searched. The bare vacancy is shallow in r²SCAN.", "r²SCAN": 0.88, "HSE06": 0.72, "DD-PBE0": 0.42, "HISS": 0.47, "HSE06, relaxed": 0.69}, {"member": "cell 2, site 141 (InZn3)", "r²SCAN": 1.14, "HSE06": 0.99, "DD-PBE0": 0.68, "HISS": 0.68, "HSE06, relaxed": 0.97}, {"member": "cell 3, site 77 (In2Zn2)", "note": "A form of it settled lower while its hops were searched. The bare vacancy is shallow in r²SCAN.", "r²SCAN": 1.07, "HSE06": 0.86, "DD-PBE0": 0.55, "HISS": 0.54}, {"member": "cell 4, site 100 (InZn3)", "note": "A form of it settled lower while its hops were searched. The bare vacancy is shallow in r²SCAN.", "r²SCAN": 1.04, "HSE06": 0.88, "DD-PBE0": 0.57, "HISS": 0.68, "HSE06, relaxed": 0.85}, {"member": "cell 5, site 138 (In3Zn)", "note": "A form of it settled lower while its hops were searched. The bare vacancy is shallow in r²SCAN.", "r²SCAN": 0.54, "HSE06": 0.36, "DD-PBE0": 0.05, "HISS": 0.04, "HSE06, relaxed": 0.33}, {"member": "cell 6, site 104 (Zn4)", "note": "A form of it settled lower while its hops were searched. The bare vacancy is shallow in r²SCAN.", "r²SCAN": 1.27, "HSE06": 1.21, "DD-PBE0": 0.91, "HISS": 1.14, "HSE06, relaxed": 1.18}, {"member": "cell 7, site 131 (InZn3)", "note": "The bare vacancy is shallow in r²SCAN.", "r²SCAN": 0.71, "HSE06": 0.53, "DD-PBE0": 0.22, "HISS": 0.23, "HSE06, relaxed": 0.49}]}, {"quantity": "the energy of filling the same site's vacancy from ½Cl₂, from charge 0 to +1, with electrons at the conduction edge, in eV", "methods_and_checks": ["Plane-wave PAW DFT in our DFT code, in periodic amorphous cells of about 72 metal atoms that a learned potential quenched and r²SCAN relaxed. r²SCAN found the structures, and the hybrids are single points there. DD-PBE0 has 1/ε∞ of exact exchange, and HISS is a double range-separated hybrid. Each site is an O that was chosen at random, apart from its cell's others. \"HSE06, relaxed\" is no single point, but has each structure converged again in HSE06. At each charge DFT relaxed starting structures about the site. Where a first round of those gave a form of the wanted sort, with an even number of electrons, a learned potential proposed more. The lowest form of that sort was taken, which needn't be the lowest in the cell. Where hops were searched, it then settled, step by step, into any lower minimum that it reaches with its charge kept, either over less than 0.2 eV or, if that minimum is no hop away, by a way no higher than its lowest hop. The film wasn't annealed about it. At +1 it's the ion Cl⁻ at the chosen O's site, or within 2.5 Å of it. At −1, r²SCAN searched for a form that traps two further electrons on metals, of which one lies within 4.2 Å of that site or of the ion. Where there is none, or the level (+1/−1) lies over the conduction edge, it's a shallow donor as far as this search shows, and any such trap is at most metastable. Its starts had the ion at or beside its site, so that form and level are for an ion that has had no time to diffuse away. Parting into a neutral vacancy and a distant ion is often lower, and is estimated apart, where both were calculated. That adds the vacancy's formation energy to that of the added ion that is its cell's lowest in r²SCAN, with no interaction or barrier. Charge 0 wasn't searched, since all three traps of one electron that we tested gave it to the band in a larger cell. A formation energy has the Fermi level at the same method's conduction edge, counts Cl from ½Cl₂ and O from ½O₂ at rest, and has Kumagai and Oba's correction for a charge's images. A level (q/q′) is the Fermi level at which those charges' lowest forms tie. Unless they say otherwise, levels are counted from the same method's conduction edge in the perfect cell, with its atoms at rest, so a positive one is in the band. The valence edge is that cell's highest filled level, and a level under it means that the holes would rather be in the band. Two charges' forms may lie at different places, and what is calculated from both then includes the energy of that move. A site that has no such form, as one that traps nothing, has no value. At 30 sites of ten such defects in three compositions, r²SCAN's search was repeated with up to twice the starts and other random shakes. Of their 55 forms, 51 kept their energy within 0.05 eV. The other four differed by 0.3 to 0.5 eV (20 to 35% of r²SCAN's mean gap), two each way, so a search can miss a lower form. The two that fell were among the five traps beside F or Cl, so the level (+1/−1) may well be too high, there by 0.15 eV. In cells four times as large, relaxed again in r²SCAN at the lower cutoff and with no new search, 55 formation energies moved by 0.13 eV, and 39 levels by 0.12 (root mean squares; both about 9% of that gap). Those of charged added O, of two holes and of two trapped electrons moved by up to 0.5. At the same structures, 16 r²SCAN levels differed in VASP by 0.04 eV, and 47 formation energies by 0.08 (root mean squares; 3 and 6% of that gap). At 15 sites this defect's formation energy at +1 was higher there, by 0.13 eV (9%) on average, for a reason that we haven't traced. From each method's conduction edge, 27 two-electron levels of added O, and of N, F or Cl in an O's place, lay on average 0.60 eV higher in r²SCAN than in the RPA with G₀W₀'s edge, and 0.42 higher in HSE06 (20 and 14% of G₀W₀'s gap). DD-PBE0's and HISS's differed from the RPA's by 2 and 4% of it (root mean squares). No energy or level of this defect in an amorphous film was compared with a measurement, so those and their trends with composition are unchecked. In crystals, the enthalpies of making ZnCl₂, GaCl₃ and InCl₃ from their metals' oxides and Cl₂, with O₂ given off, were compared with measured ones, at 298 K and with r²SCAN's harmonic modes. HSE06's were 0.06 eV off for each Cl (a root mean square; 25% of these small enthalpies), within our bar of 0.2 eV, r²SCAN's 28%, DD-PBE0's 24% and HISS's 9%. HSE06's changes between metals were off by 12% of the measured changes, within our bar of 50%. None has dispersion, which would lower these open crystals, so errors may cancel there. HSE06's gap of amorphous InGaZnO₄ is 21% under measured ones, and DD-PBE0's and HISS's are 8 to 9% over."], "members": [{"member": "cell 1, site 129 (In3Zn)", "note": "The bare vacancy is shallow in r²SCAN.", "r²SCAN": -2.08, "HSE06": -1.61, "DD-PBE0": -1.35, "HISS": -1.79, "HSE06, relaxed": -1.58}, {"member": "cell 2, site 141 (InZn3)", "r²SCAN": -2.55, "HSE06": -2.1, "DD-PBE0": -1.82, "HISS": -2.21, "HSE06, relaxed": -2.07}, {"member": "cell 3, site 77 (In2Zn2)", "note": "The bare vacancy is shallow in r²SCAN.", "r²SCAN": -2.42, "HSE06": -1.88, "DD-PBE0": -1.6, "HISS": -1.83, "HSE06, relaxed": -1.84}, {"member": "cell 4, site 100 (InZn3)", "note": "The bare vacancy is shallow in r²SCAN.", "r²SCAN": -3.2, "HSE06": -2.74, "DD-PBE0": -2.47, "HISS": -2.94, "HSE06, relaxed": -2.71}, {"member": "cell 5, site 138 (In3Zn)", "note": "The bare vacancy is shallow in r²SCAN.", "r²SCAN": -1.85, "HSE06": -1.26, "DD-PBE0": -0.99, "HISS": -1.27, "HSE06, relaxed": -1.24}, {"member": "cell 6, site 104 (Zn4)", "note": "The bare vacancy is shallow in r²SCAN.", "r²SCAN": -3.05, "HSE06": -2.74, "DD-PBE0": -2.47, "HISS": -3.11, "HSE06, relaxed": -2.72}, {"member": "cell 7, site 131 (InZn3)", "note": "The bare vacancy is shallow in r²SCAN.", "r²SCAN": -1.87, "HSE06": -1.4, "DD-PBE0": -1.13, "HISS": -1.45, "HSE06, relaxed": -1.36}], "agreement": {"margin": 0.05, "all methods": {"on_each_member's_sign": {"agree": 7, "disagree": 0}, "on_each_pair's_order": {"agree": 18, "disagree": 1, "too_close_to_tell": 2}}, "HSE06 against r²SCAN": {"on_each_member's_sign": {"agree": 7, "disagree": 0}, "on_each_pair's_order": {"agree": 19, "disagree": 0, "too_close_to_tell": 2}, "mean_difference": 0.47, "mean_absolute_difference_as_percent_of_the_mean_size": 19.3, "mean_absolute_difference_in_changes_between_members_as_percent_of_their_mean_size": 15.0}, "DD-PBE0 against r²SCAN": {"on_each_member's_sign": {"agree": 7, "disagree": 0}, "on_each_pair's_order": {"agree": 19, "disagree": 0, "too_close_to_tell": 2}, "mean_difference": 0.741, "mean_absolute_difference_as_percent_of_the_mean_size": 30.5, "mean_absolute_difference_in_changes_between_members_as_percent_of_their_mean_size": 15.0}, "HISS against r²SCAN": {"on_each_member's_sign": {"agree": 7, "disagree": 0}, "on_each_pair's_order": {"agree": 18, "disagree": 1, "too_close_to_tell": 2}, "mean_difference": 0.346, "mean_absolute_difference_as_percent_of_the_mean_size": 14.9, "mean_absolute_difference_in_changes_between_members_as_percent_of_their_mean_size": 39.5}, "HSE06, relaxed against r²SCAN": {"on_each_member's_sign": {"agree": 7, "disagree": 0}, "on_each_pair's_order": {"agree": 19, "disagree": 0, "too_close_to_tell": 2}, "mean_difference": 0.5, "mean_absolute_difference_as_percent_of_the_mean_size": 20.6, "mean_absolute_difference_in_changes_between_members_as_percent_of_their_mean_size": 15.4}}}, {"quantity": "the energy of filling the same site's vacancy from ½Cl₂, from charge +2 to +1, with electrons at the conduction edge, in eV", "methods_and_checks": ["Plane-wave PAW DFT in our DFT code, in periodic amorphous cells of about 72 metal atoms that a learned potential quenched and r²SCAN relaxed. r²SCAN found the structures, and the hybrids are single points there. DD-PBE0 has 1/ε∞ of exact exchange, and HISS is a double range-separated hybrid. Each site is an O that was chosen at random, apart from its cell's others. \"HSE06, relaxed\" is no single point, but has each structure converged again in HSE06. At each charge DFT relaxed starting structures about the site. Where a first round of those gave a form of the wanted sort, with an even number of electrons, a learned potential proposed more. The lowest form of that sort was taken, which needn't be the lowest in the cell. Where hops were searched, it then settled, step by step, into any lower minimum that it reaches with its charge kept, either over less than 0.2 eV or, if that minimum is no hop away, by a way no higher than its lowest hop. The film wasn't annealed about it. At +1 it's the ion Cl⁻ at the chosen O's site, or within 2.5 Å of it. At −1, r²SCAN searched for a form that traps two further electrons on metals, of which one lies within 4.2 Å of that site or of the ion. Where there is none, or the level (+1/−1) lies over the conduction edge, it's a shallow donor as far as this search shows, and any such trap is at most metastable. Its starts had the ion at or beside its site, so that form and level are for an ion that has had no time to diffuse away. Parting into a neutral vacancy and a distant ion is often lower, and is estimated apart, where both were calculated. That adds the vacancy's formation energy to that of the added ion that is its cell's lowest in r²SCAN, with no interaction or barrier. Charge 0 wasn't searched, since all three traps of one electron that we tested gave it to the band in a larger cell. A formation energy has the Fermi level at the same method's conduction edge, counts Cl from ½Cl₂ and O from ½O₂ at rest, and has Kumagai and Oba's correction for a charge's images. A level (q/q′) is the Fermi level at which those charges' lowest forms tie. Unless they say otherwise, levels are counted from the same method's conduction edge in the perfect cell, with its atoms at rest, so a positive one is in the band. The valence edge is that cell's highest filled level, and a level under it means that the holes would rather be in the band. Two charges' forms may lie at different places, and what is calculated from both then includes the energy of that move. A site that has no such form, as one that traps nothing, has no value. At 30 sites of ten such defects in three compositions, r²SCAN's search was repeated with up to twice the starts and other random shakes. Of their 55 forms, 51 kept their energy within 0.05 eV. The other four differed by 0.3 to 0.5 eV (20 to 35% of r²SCAN's mean gap), two each way, so a search can miss a lower form. The two that fell were among the five traps beside F or Cl, so the level (+1/−1) may well be too high, there by 0.15 eV. In cells four times as large, relaxed again in r²SCAN at the lower cutoff and with no new search, 55 formation energies moved by 0.13 eV, and 39 levels by 0.12 (root mean squares; both about 9% of that gap). Those of charged added O, of two holes and of two trapped electrons moved by up to 0.5. At the same structures, 16 r²SCAN levels differed in VASP by 0.04 eV, and 47 formation energies by 0.08 (root mean squares; 3 and 6% of that gap). At 15 sites this defect's formation energy at +1 was higher there, by 0.13 eV (9%) on average, for a reason that we haven't traced. From each method's conduction edge, 27 two-electron levels of added O, and of N, F or Cl in an O's place, lay on average 0.60 eV higher in r²SCAN than in the RPA with G₀W₀'s edge, and 0.42 higher in HSE06 (20 and 14% of G₀W₀'s gap). DD-PBE0's and HISS's differed from the RPA's by 2 and 4% of it (root mean squares). No energy or level of this defect in an amorphous film was compared with a measurement, so those and their trends with composition are unchecked. In crystals, the enthalpies of making ZnCl₂, GaCl₃ and InCl₃ from their metals' oxides and Cl₂, with O₂ given off, were compared with measured ones, at 298 K and with r²SCAN's harmonic modes. HSE06's were 0.06 eV off for each Cl (a root mean square; 25% of these small enthalpies), within our bar of 0.2 eV, r²SCAN's 28%, DD-PBE0's 24% and HISS's 9%. HSE06's changes between metals were off by 12% of the measured changes, within our bar of 50%. None has dispersion, which would lower these open crystals, so errors may cancel there. HSE06's gap of amorphous InGaZnO₄ is 21% under measured ones, and DD-PBE0's and HISS's are 8 to 9% over."], "members": [{"member": "cell 1, site 129 (In3Zn)", "r²SCAN": -0.8, "HSE06": -0.69, "DD-PBE0": -1.02, "HISS": -1.34, "HSE06, relaxed": -0.71}, {"member": "cell 2, site 141 (InZn3)", "r²SCAN": -3.01, "HSE06": -3.04, "DD-PBE0": -3.39, "HISS": -3.92}, {"member": "cell 3, site 77 (In2Zn2)", "r²SCAN": -1.89, "HSE06": -1.75, "DD-PBE0": -2.09, "HISS": -2.27, "HSE06, relaxed": -1.75}, {"member": "cell 4, site 100 (InZn3)", "r²SCAN": -2.37, "HSE06": -2.27, "DD-PBE0": -2.61, "HISS": -3.06, "HSE06, relaxed": -2.29}, {"member": "cell 5, site 138 (In3Zn)", "r²SCAN": -0.89, "HSE06": -0.76, "DD-PBE0": -1.09, "HISS": -1.36, "HSE06, relaxed": -0.75}, {"member": "cell 6, site 104 (Zn4)", "r²SCAN": -1.95, "HSE06": -2.02, "DD-PBE0": -2.36, "HISS": -3.06, "HSE06, relaxed": -2.02}, {"member": "cell 7, site 131 (InZn3)", "r²SCAN": -0.82, "HSE06": -0.76, "DD-PBE0": -1.09, "HSE06, relaxed": -0.78}]}, {"quantity": "the level (+1/−1) from the conduction edge, in eV", "methods_and_checks": ["Plane-wave PAW DFT in our DFT code, in periodic amorphous cells of about 72 metal atoms that a learned potential quenched and r²SCAN relaxed. r²SCAN found the structures, and the hybrids are single points there. DD-PBE0 has 1/ε∞ of exact exchange, and HISS is a double range-separated hybrid. Each site is an O that was chosen at random, apart from its cell's others. \"HSE06, relaxed\" is no single point, but has each structure converged again in HSE06. At each charge DFT relaxed starting structures about the site. Where a first round of those gave a form of the wanted sort, with an even number of electrons, a learned potential proposed more. The lowest form of that sort was taken, which needn't be the lowest in the cell. Where hops were searched, it then settled, step by step, into any lower minimum that it reaches with its charge kept, either over less than 0.2 eV or, if that minimum is no hop away, by a way no higher than its lowest hop. The film wasn't annealed about it. At +1 it's the ion Cl⁻ at the chosen O's site, or within 2.5 Å of it. At −1, r²SCAN searched for a form that traps two further electrons on metals, of which one lies within 4.2 Å of that site or of the ion. Where there is none, or the level (+1/−1) lies over the conduction edge, it's a shallow donor as far as this search shows, and any such trap is at most metastable. Its starts had the ion at or beside its site, so that form and level are for an ion that has had no time to diffuse away. Parting into a neutral vacancy and a distant ion is often lower, and is estimated apart, where both were calculated. That adds the vacancy's formation energy to that of the added ion that is its cell's lowest in r²SCAN, with no interaction or barrier. Charge 0 wasn't searched, since all three traps of one electron that we tested gave it to the band in a larger cell. A formation energy has the Fermi level at the same method's conduction edge, counts Cl from ½Cl₂ and O from ½O₂ at rest, and has Kumagai and Oba's correction for a charge's images. A level (q/q′) is the Fermi level at which those charges' lowest forms tie. Unless they say otherwise, levels are counted from the same method's conduction edge in the perfect cell, with its atoms at rest, so a positive one is in the band. The valence edge is that cell's highest filled level, and a level under it means that the holes would rather be in the band. Two charges' forms may lie at different places, and what is calculated from both then includes the energy of that move. A site that has no such form, as one that traps nothing, has no value. At 30 sites of ten such defects in three compositions, r²SCAN's search was repeated with up to twice the starts and other random shakes. Of their 55 forms, 51 kept their energy within 0.05 eV. The other four differed by 0.3 to 0.5 eV (20 to 35% of r²SCAN's mean gap), two each way, so a search can miss a lower form. The two that fell were among the five traps beside F or Cl, so the level (+1/−1) may well be too high, there by 0.15 eV. In cells four times as large, relaxed again in r²SCAN at the lower cutoff and with no new search, 55 formation energies moved by 0.13 eV, and 39 levels by 0.12 (root mean squares; both about 9% of that gap). Those of charged added O, of two holes and of two trapped electrons moved by up to 0.5. At the same structures, 16 r²SCAN levels differed in VASP by 0.04 eV, and 47 formation energies by 0.08 (root mean squares; 3 and 6% of that gap). At 15 sites this defect's formation energy at +1 was higher there, by 0.13 eV (9%) on average, for a reason that we haven't traced. From each method's conduction edge, 27 two-electron levels of added O, and of N, F or Cl in an O's place, lay on average 0.60 eV higher in r²SCAN than in the RPA with G₀W₀'s edge, and 0.42 higher in HSE06 (20 and 14% of G₀W₀'s gap). DD-PBE0's and HISS's differed from the RPA's by 2 and 4% of it (root mean squares). No energy or level of this defect in an amorphous film was compared with a measurement, so those and their trends with composition are unchecked. In crystals, the enthalpies of making ZnCl₂, GaCl₃ and InCl₃ from their metals' oxides and Cl₂, with O₂ given off, were compared with measured ones, at 298 K and with r²SCAN's harmonic modes. HSE06's were 0.06 eV off for each Cl (a root mean square; 25% of these small enthalpies), within our bar of 0.2 eV, r²SCAN's 28%, DD-PBE0's 24% and HISS's 9%. HSE06's changes between metals were off by 12% of the measured changes, within our bar of 50%. None has dispersion, which would lower these open crystals, so errors may cancel there. HSE06's gap of amorphous InGaZnO₄ is 21% under measured ones, and DD-PBE0's and HISS's are 8 to 9% over."], "members": [{"member": "cell 1, site 129 (In3Zn)", "note": "r²SCAN found no trap at it."}, {"member": "cell 2, site 141 (InZn3)", "note": "One of its forms is shallow in r²SCAN.", "HSE06": 1.52, "DD-PBE0": 1.21, "HISS": 1.19, "HSE06, relaxed": 1.49}, {"member": "cell 3, site 77 (In2Zn2)", "note": "r²SCAN found no trap at it."}, {"member": "cell 4, site 100 (InZn3)", "note": "A form of it settled lower while its hops were searched. One of its forms is shallow in r²SCAN.", "HSE06": 1.51, "DD-PBE0": 1.2, "HISS": 1.3, "HSE06, relaxed": 1.48}, {"member": "cell 5, site 138 (In3Zn)", "note": "A form of it settled lower while its hops were searched. One of its forms is shallow in r²SCAN.", "DD-PBE0": 1.3}, {"member": "cell 6, site 104 (Zn4)", "note": "r²SCAN found no trap at it."}, {"member": "cell 7, site 131 (InZn3)", "note": "Its charges' forms lie 4.8 Å apart. One of its forms is shallow in r²SCAN.", "HSE06": 0.71, "DD-PBE0": 0.4, "HISS": 0.49, "HSE06, relaxed": 0.66}]}, {"quantity": "the barrier of the lowest hop found at charge +1 (Cl moves to another place), in eV", "methods_and_checks": ["Plane-wave PAW DFT in our DFT code, in periodic amorphous cells of about 72 metal atoms that a learned potential quenched and r²SCAN relaxed. r²SCAN found the structures, and the hybrids are single points there. DD-PBE0 has 1/ε∞ of exact exchange, and HISS is a double range-separated hybrid. Each site is an O that was chosen at random, apart from its cell's others. \"HSE06, relaxed\" is no single point, but has each structure converged again in HSE06. At each charge DFT relaxed starting structures about the site. Where a first round of those gave a form of the wanted sort, with an even number of electrons, a learned potential proposed more. The lowest form of that sort was taken, which needn't be the lowest in the cell. Where hops were searched, it then settled, step by step, into any lower minimum that it reaches with its charge kept, either over less than 0.2 eV or, if that minimum is no hop away, by a way no higher than its lowest hop. The film wasn't annealed about it. At +1 it's the ion Cl⁻ at the chosen O's site, or within 2.5 Å of it. At −1, r²SCAN searched for a form that traps two further electrons on metals, of which one lies within 4.2 Å of that site or of the ion. Where there is none, or the level (+1/−1) lies over the conduction edge, it's a shallow donor as far as this search shows, and any such trap is at most metastable. Its starts had the ion at or beside its site, so that form and level are for an ion that has had no time to diffuse away. Parting into a neutral vacancy and a distant ion is often lower, and is estimated apart, where both were calculated. That adds the vacancy's formation energy to that of the added ion that is its cell's lowest in r²SCAN, with no interaction or barrier. Charge 0 wasn't searched, since all three traps of one electron that we tested gave it to the band in a larger cell. A hop moves the defect by over 1.5 Å, or changes which anions are bonded to each other. It keeps its charge all the way, and in r²SCAN has a barrier back of at least 0.15 eV. Ways on which the charge leaves for a band weren't aimed at, and don't count. A move of under 2.5 Å counts only if the ion both loses a metal and gains one. Changing places with an O was hardly searched. A hop may only cross the void that it's in, and leaving that can take several times as much, so the lowest doesn't show how mobile it is. Its hops were aimed at places between the film's atoms. Most leave its own site vacant, though an O may move in. Those by way of a second vacancy, which may be far lower, weren't searched. A hop's barrier is r²SCAN's highest saddle over the start, with no zero-point energy or correction for images. Where it has several, those within 0.1 eV of that one were tested too, and some lower ones, as where its prefactor is large. Its rate adds the waiting time over any of them that lengthens the wait by a quarter or more in some method. An untested one may still be the slowest. A rate is along that one way, and counts no time in any minimum but the start. A hop's end may fall further. A single hop may be undone, so these aren't the activation energies of diffusion. A hop is a site's lowest of its sort in r²SCAN, even where the defect would sooner ionise. A site has no value where none of that sort was converged, and may have none where its search suggests a lower one, so those that have one needn't be typical. Nor has it one in a method in which the hop is shallow, with a filled level at its start or a counted saddle over the conduction edge or within 0.3 eV of it. Of a site's hops that end with the same sort of bonds among anions, only the lowest counts, and none does where a lower way was left unjoined. At 14 sites of seven such defects in two compositions, r²SCAN's search was repeated with about twice the starts and paths. Two, of F and Cl in an O's place, found lower starts and hadn't ended. Of the others' 14 lowest barriers, eight stayed within 0.05 eV, and six fell, by 3 to 23%, so a lower hop is often missed. Converged again in cells four times as large, in r²SCAN at the lower cutoff, 13 barriers moved by 0.06 eV (root mean square; 4% of their mean), and one of them by about 20%. Another, which moves 26 atoms, didn't converge there. At the same structures, 94 r²SCAN barriers, none of them O₂'s, differed in VASP by 0.05 eV (root mean square; 4% of their mean), and the oxide ion's by 9%. Against the RPA at the same structures, 131 barriers of F, Cl, N₂ and the oxide ion differed by 8% in r²SCAN, 4% in HSE06, 5% in DD-PBE0 and 14% in HISS (root mean squares, over their mean of 1.3 eV). These defects' prefactors weren't tested, and nor was the harmonic approximation. We know of no measured barrier or rate that is surely this defect's, so these values are unchecked."], "members": [{"member": "cell 1, site 129 (In3Zn)", "note": "Its own metals are In2Zn2. It starts from a lower form than the first search's, into which it settled.", "r²SCAN": 2.17, "HSE06": 2.24, "DD-PBE0": 2.25, "HISS": 2.33, "HSE06, relaxed": 2.23}, {"member": "cell 3, site 77 (In2Zn2)", "note": "It starts from a lower form than the first search's, into which it settled.", "r²SCAN": 1.87, "HSE06": 1.83, "DD-PBE0": 1.83, "HISS": 1.62, "HSE06, relaxed": 1.82}, {"member": "cell 4, site 100 (InZn3)", "r²SCAN": 2.61, "HSE06": 2.69, "DD-PBE0": 2.69, "HISS": 2.93, "HSE06, relaxed": 2.68}, {"member": "cell 5, site 138 (In3Zn)", "note": "Its own metals are InZn. It starts from a lower form than the first search's, into which it settled.", "r²SCAN": 0.47, "HSE06": 0.58, "DD-PBE0": 0.58, "HISS": 0.69, "HSE06, relaxed": 0.59}, {"member": "cell 6, site 104 (Zn4)", "note": "Its own metals are Zn3. It starts from a lower form than the first search's, into which it settled.", "r²SCAN": 2.76, "HSE06": 2.88, "DD-PBE0": 2.88, "HISS": 2.99, "HSE06, relaxed": 2.88}, {"member": "cell 7, site 131 (InZn3)", "HSE06": 1.61, "DD-PBE0": 1.6, "HISS": 1.53, "HSE06, relaxed": 1.6}]}, {"quantity": "the formation energy at charge −1, in eV", "methods_and_checks": ["Plane-wave PAW DFT in our DFT code, in periodic amorphous cells of about 72 metal atoms that a learned potential quenched and r²SCAN relaxed. r²SCAN found the structures, and the hybrids are single points there. DD-PBE0 has 1/ε∞ of exact exchange, and HISS is a double range-separated hybrid. Each site is an O that was chosen at random, apart from its cell's others. \"HSE06, relaxed\" is no single point, but has each structure converged again in HSE06. At each charge DFT relaxed starting structures about the site. Where a first round of those gave a form of the wanted sort, with an even number of electrons, a learned potential proposed more. The lowest form of that sort was taken, which needn't be the lowest in the cell. Where hops were searched, it then settled, step by step, into any lower minimum that it reaches with its charge kept, either over less than 0.2 eV or, if that minimum is no hop away, by a way no higher than its lowest hop. The film wasn't annealed about it. At +1 it's the ion Cl⁻ at the chosen O's site, or within 2.5 Å of it. At −1, r²SCAN searched for a form that traps two further electrons on metals, of which one lies within 4.2 Å of that site or of the ion. Where there is none, or the level (+1/−1) lies over the conduction edge, it's a shallow donor as far as this search shows, and any such trap is at most metastable. Its starts had the ion at or beside its site, so that form and level are for an ion that has had no time to diffuse away. Parting into a neutral vacancy and a distant ion is often lower, and is estimated apart, where both were calculated. That adds the vacancy's formation energy to that of the added ion that is its cell's lowest in r²SCAN, with no interaction or barrier. Charge 0 wasn't searched, since all three traps of one electron that we tested gave it to the band in a larger cell. A formation energy has the Fermi level at the same method's conduction edge, counts Cl from ½Cl₂ and O from ½O₂ at rest, and has Kumagai and Oba's correction for a charge's images. A level (q/q′) is the Fermi level at which those charges' lowest forms tie. Unless they say otherwise, levels are counted from the same method's conduction edge in the perfect cell, with its atoms at rest, so a positive one is in the band. The valence edge is that cell's highest filled level, and a level under it means that the holes would rather be in the band. Two charges' forms may lie at different places, and what is calculated from both then includes the energy of that move. A site that has no such form, as one that traps nothing, has no value. At 30 sites of ten such defects in three compositions, r²SCAN's search was repeated with up to twice the starts and other random shakes. Of their 55 forms, 51 kept their energy within 0.05 eV. The other four differed by 0.3 to 0.5 eV (20 to 35% of r²SCAN's mean gap), two each way, so a search can miss a lower form. The two that fell were among the five traps beside F or Cl, so the level (+1/−1) may well be too high, there by 0.15 eV. In cells four times as large, relaxed again in r²SCAN at the lower cutoff and with no new search, 55 formation energies moved by 0.13 eV, and 39 levels by 0.12 (root mean squares; both about 9% of that gap). Those of charged added O, of two holes and of two trapped electrons moved by up to 0.5. At the same structures, 16 r²SCAN levels differed in VASP by 0.04 eV, and 47 formation energies by 0.08 (root mean squares; 3 and 6% of that gap). At 15 sites this defect's formation energy at +1 was higher there, by 0.13 eV (9%) on average, for a reason that we haven't traced. From each method's conduction edge, 27 two-electron levels of added O, and of N, F or Cl in an O's place, lay on average 0.60 eV higher in r²SCAN than in the RPA with G₀W₀'s edge, and 0.42 higher in HSE06 (20 and 14% of G₀W₀'s gap). DD-PBE0's and HISS's differed from the RPA's by 2 and 4% of it (root mean squares). No energy or level of this defect in an amorphous film was compared with a measurement, so those and their trends with composition are unchecked. In crystals, the enthalpies of making ZnCl₂, GaCl₃ and InCl₃ from their metals' oxides and Cl₂, with O₂ given off, were compared with measured ones, at 298 K and with r²SCAN's harmonic modes. HSE06's were 0.06 eV off for each Cl (a root mean square; 25% of these small enthalpies), within our bar of 0.2 eV, r²SCAN's 28%, DD-PBE0's 24% and HISS's 9%. HSE06's changes between metals were off by 12% of the measured changes, within our bar of 50%. None has dispersion, which would lower these open crystals, so errors may cancel there. HSE06's gap of amorphous InGaZnO₄ is 21% under measured ones, and DD-PBE0's and HISS's are 8 to 9% over."], "members": [{"member": "cell 2, site 141 (InZn3)", "note": "One of its forms is shallow in r²SCAN.", "HSE06": 4.94, "DD-PBE0": 4.63, "HISS": 4.62, "HSE06, relaxed": 4.91}, {"member": "cell 4, site 100 (InZn3)", "note": "One of its forms is shallow in r²SCAN.", "HSE06": 4.12, "DD-PBE0": 3.81, "HISS": 3.96, "HSE06, relaxed": 4.08}, {"member": "cell 5, site 138 (In3Zn)", "note": "Its own metals are In2. One of its forms is shallow in r²SCAN.", "DD-PBE0": 4.24}, {"member": "cell 7, site 131 (InZn3)", "note": "Its own metals are Zn4. One of its forms is shallow in r²SCAN.", "HSE06": 3.05, "DD-PBE0": 2.75, "HISS": 2.97, "HSE06, relaxed": 3.0}]}]}